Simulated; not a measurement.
{"material": "bilayer Ge₄As₂Te₇", "family": "van der Waals bilayers", "design": {"layer": "Ge4As2Te7"}, "method": "The DFT code. r²SCAN+rVV10 with PAW at 500 eV (700 eV for the lattice) and 0.1 eV of Gaussian smearing, on two layers in about 14 Å or more of vacuum. The lattice and atoms are relaxed, and again with the layers pressed up to 1.2 Å closer, and the lower minimum is kept. Then one layer is moved in steps of 0.1 to 0.25 Å, and the planes of atoms are nudged. Band gaps are found on a k-mesh, where any spin–orbit shift is r²SCAN's, and any shift to HSE06 is interpolated from a mesh that may be coarser.", "check_against_measurements": {"summary": "Against the shear modes of few-layer graphene, hBN and 18 stacks of chalcogenides, measured by Raman scattering or pump and probe, the mean shear stiffness was 38% off in a change between two of them, and it met the check's bar only without Bi₂Te₃ (Zhao et al., 2014), which had been set aside beforehand. It was too low in every case, and by 26 to 62% in the tellurides, among them MnBi₂Te₄ (Bartram et al., 2022), the only magnet or ternary, and one crystal's softer direction was threefold off (Froehlicher et al., 2017). Against breathing modes the normal stiffness was too low in 17 of 20 crystals, and most of its error is from Bi₂Te₃ and MnBi₂Te₄, whose measurements others contradict. The gap was 0.15 Å wider on average than 26 bulk crystals' (Crystallography Open Database), or 0.08 Å without the four whose outermost atoms are pnictogens. The work of separation missed its bar, and at 0.19 J/m² off in a change did no better than predicting none.", "properties": {"shear stiffness": {"bar": "met", "least_change_taken_as_resolved": "40%"}, "normal stiffness": {"bar": "missed, with an error in a change of 76% on all 20 crystals, against a bar of 28%, and 104% for predicting no change", "least_change_taken_as_resolved": "80%"}, "gap between the layers": {"bar": "missed, with an error in a change of 0.33 Å, against a bar of 0.15, and 0.64 for predicting no change", "least_change_taken_as_resolved": "0.35 Å"}}, "failed": {"work of separation": "an error in a change of 0.19 J/m², against a bar of 0.10 and 0.19 for predicting no change"}}, "no_result": "The stack is not at a minimum: its energy falls as some of its planes move.", "run_times": ["r²SCAN+rVV10 relaxation of the lattice in the DFT code, 2 runs (26 atoms): 273 to 343 s each on 16 vCPUs (AMD EPYC).", "r²SCAN+rVV10 relaxation, 3 runs (13 to 26 atoms): 28 to 224 s each on 16 vCPUs (AMD EPYC, Intel Xeon).", "r²SCAN+rVV10 single points, 27 runs (26 atoms): 78 to 1,328 s each on 16 vCPUs (AMD EPYC)."]}